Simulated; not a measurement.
{"formula": "LiI", "space_group": "Fm-3m", "property": "relaxed structure and ground state", "method": {"name": "vdW-DF2", "program": "VASP 6.6.1", "in_general": "The crystal is relaxed with density functional theory in VASP, a plane-wave PAW code, using vdW-DF2, a nonlocal van der Waals functional, with spin. DFT starts from a learned potential's guess (PET-MAD or PET-OMat) where that lies near the starting structure, and from the starting structure too where the guess goes far. A few collinear magnetic orders are tried wherever a moment survives, and the relaxation keeps the starting symmetry unless such an order lowers it. All this is at 0 K, for perfectly ordered crystals, without zero-point energy, spin–orbit coupling or a Hubbard U. VASP gives the energies, forces and stresses, and our own optimiser moves the atoms and the cell, with the stress corrected for the finite cutoff.", "caveats": ["Spin–orbit coupling, which is left out, may narrow this gap. In our tests on 207 iodides, pooled over methods from PBE and r²SCAN to hybrids and G₀W₀, it took 0.2 eV off the gap in the median, and up to 0.5."]}, "structure": {"cell": {"a": 6.158}, "sites": [["Li", "4a", 0, 0, 0], ["I", "4b", 0.5, 0.5, 0.5]], "relaxed_in": "vdW-DF2", "starting_structure": "a measured one from the Crystallography Open Database", "before_relaxation": {"space_group": "Fm-3m", "cell": {"a": 6}, "sites": [["Li", "4a", 0, 0, 0], ["I", "4b", 0.5, 0.5, 0.5]]}}, "values": {"volume_Å3_per_atom": 29.18, "density_g_per_cm3": 3.81, "formation_energy_eV_per_atom": -1.303, "band_gap_eV": 4.07, "least_direct_gap_eV": 4.07, "magnetic_order": "none"}, "measured": ["Measured at an unlisted temperature: a = 6.000 Å (Wyckoff, Crystal Structures, volume 1, 1963; COD 9008669). The relaxed volume is 8.1% larger."], "notes_on_the_results": {"notes": ["Relaxed LiI: space group Fm-3m, 2 atoms in the primitive cell, 29.18 Å³ per atom, 3.81 g/cm³", "Neighbours: Li has 6 I at 3.08 Å [LiI₆ octahedron]. I has 6 Li at 3.08 Å.", "Formation energy: −1.303 eV per atom, from bcc Li (space group Im-3m) and solid I₂ (space group Cmce).", "Magnetism: no moments survive from a start with parallel spins.", "Band gap (vdW-DF2): 4.07 eV, direct, at Γ. The valence bands are as high at a point near k = (0.17, 0.17, 0), to within 0.01 eV. Spin–orbit coupling, which is left out, may narrow this gap. In our tests on 207 iodides, pooled over methods from PBE and r²SCAN to hybrids and G₀W₀, it took 0.2 eV off the gap in the median, and up to 0.5. Here k is in the reciprocal axes of the conventional cell."]}, "run_times": {"this_calculation": ["VASP, vdW-DF2 single point, 2 runs (2 atoms): 9 s (5×5×5 k-mesh, spin-polarised, light settings) and 12 s (7×7×7 k-mesh) on 16 vCPUs (AMD EPYC).", "The learned potential PET-OMat, finite-difference Hessian to precondition DFT's relaxation (2 atoms): 12 s on 4 vCPUs (Intel Xeon).", "VASP, vdW-DF2 relaxation (2 atoms, 5×5×5 k-mesh, 3 steps): 29 s on 16 vCPUs (AMD EPYC).", "VASP, vdW-DF2 single point with band energies (2 atoms, 6×6×6 k-mesh, bands at 56 k-points): 20 s on 16 vCPUs (AMD EPYC).", "Together these used 19 vCPU-minutes."]}}